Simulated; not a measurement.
{"material": "amorphous SiO₂/largely crystalline HfO₂ with an oxide layer of 50% Ga and 50% Y", "family": "dipole layers between amorphous silica and largely crystalline hafnia", "design": {"dopant": "Ga", "codopant": "Y", "share": 50}, "added_cations_1e14_per_cm2": {"Ga": 3.63, "Y": 3.63}, "method": "Learned potentials made this structure. NEP89 quenched the two films, and PET-MAD relaxed them, and then, with every mass set to 25 u, melted the middle of the stack at 5000 K, held it at 3200 K for 4.5 ps, cooled it to 1400 K in 9 ps and then to 100 K, and relaxed it. r²SCAN at 500 eV (PAW, Γ point, dipole correction) then relaxed it for up to 12 steps, towards 0.12 eV/Å. Atoms tagged 0 stayed where the potentials put them, and those tagged 2 moved as one body. The undoped stacks' and crystalline oxides' values were calculated beforehand in the DFT code, with the same PAW files. A threshold shift is the vacuum step of a blank, which is the same stack with a layer of HfO₂, less this stack's.", "check_against_measurements": "This method missed its check: for six elements, differences between mean shifts were 0.32 V off, where 0.25 was allowed and predicting no change gives 0.44. That supports a large change's direction, and not its size. The other quantities are unchecked. No measured shift was compared for Ga. Measured with Y alone, in other stacks: −0.14 V for 0.1 nm of its oxide, and −0.22 V for 0.7 nm (Zheng et al., IEEE Transactions on Electron Devices, 2022).", "limits": "There is no silicon channel, gate metal or fixed charge, and the layer was put at the interface by hand. The potentials have no explicit long-range electrostatics. PET-MAD's energies favour large dipoles more than r²SCAN's do, so it probably exaggerates differences between layers. The slab's free faces can set its gap. The melt's height is fixed by an assumed volume for each oxide, which the added thickness mostly repeats.", "note": "This is one small glass. Its step scatters from glass to glass by 0.6 to 1.2 V, depending on the layer, so only the mean of many is a prediction. A state's shares are as the DFT code divides it among the atoms, and another division would give other shares.", "zero_of_the_shifts": "The blank only adds HfO₂ to HfO₂, which should shift nothing, yet its vacuum step lies 0.26 ± 0.05 V from that of the stack with no layer, for an unknown cause. So the zero of these shifts is unsure by about that much, and those from the blank were mostly more negative than the measured ones. This layer's mean shift is negative from the blank and positive from the stack with no layer, so the calculation doesn't show which way it moves a threshold.", "threshold_shift_of_all_cells_V": {"mean": -0.249, "standard_error": 0.071, "cells": 126, "mean_from_the_stack_with_no_layer": 0.009}, "r2SCAN": {"vacuum_step_hafnia_less_silica_eV": -0.584, "slab_gap_eV": 4.069, "highest_filled_state_shares": {"Si": 0.0, "O": 0.95, "Hf": 0.05, "Y": 0.0, "Ga": 0.0}, "lowest_empty_state_shares": {"Si": 0.02, "O": 0.59, "Hf": 0.26, "Y": 0.07, "Ga": 0.06}, "threshold_shift_V": -0.925, "largest_force_left_eV_per_angstrom": 0.285, "dopants": {"Ga": {"effective_coordination_number": 4.08, "oxygen_bond_angstrom": 1.86, "share_of_its_oxygens_on_Si": 0.41, "share_of_its_oxygens_on_Hf": 0.59}, "Y": {"effective_coordination_number": 5.05, "oxygen_bond_angstrom": 2.26, "share_of_its_oxygens_on_Si": 0.19, "share_of_its_oxygens_on_Hf": 0.81}}, "Si_O_Si_bridges": 43, "oxygens_on_one_Si": 10, "O_O_bonds": 0}, "structure_from_the_learned_potentials": {"cell_angstrom": [10.5, 10.5, 29.0], "elements": "Si O O O O O O Si O Si O O Si O Si Si O O O O O O O Si O Si Si Si O Si O O Si O Si O O O Si Si O O O O O O Si Si O O O O O O Si Si O O O O O Si Si O O O O Si O Si O Si O Hf Hf O Hf Hf Hf O O Hf Hf O O Hf Hf O Hf O O O O O O O Hf O Hf Hf O O O Hf O O O O O O Hf O O Hf O O O Hf O O O Hf O O O Hf O Hf O O O O O O O Hf Hf O Hf Hf O O O O Y O O Ga O Y Ga Ga Y O Y O O O O O O Ga O O", "tags": "00010101010100010110011010101001110000010110100111100011001011001011111012222121222122121121212221111221221122111111122222211221112121211221211111111111111111111111", "positions_angstrom": [[4.192, 7.309, 6.342], [10.113, 2.678, 7.018], [5.676, 0.878, 5.22], [1.781, 6.769, 13.462], [7.445, 2.252, 6.725], [4.193, 7.555, 12.664], [2.158, 2.069, 6.496], [5.55, 8.154, 11.961], [2.629, 6.923, 6.114], [0.625, 2.796, 11.968], [1.363, 6.406, 8.442], [2.304, 7.035, 10.862], [7.486, 5.762, 8.676], [6.693, 7.176, 8.563], [5.198, 10.013, 6.039], [8.505, 0.319, 9.877], [8.448, 8.192, 6.475], [7.714, 5.299, 10.167], [9.86, 3.266, 11.034], [10.499, 6.681, 6.074], [5.989, 3.708, 5.352], [3.978, 3.332, 10.06], [0.488, 8.478, 9.868], [3.377, 1.341, 7.292], [4.089, 0.734, 18.417], [1.363, 6.176, 6.814], [9.535, 8.9, 15.974], [5.959, 2.256, 6.102], [6.078, 9.496, 12.684], [1.162, 3.162, 7.178], [6.44, 9.789, 7.06], [0.632, 4.318, 12.699], [0.992, 6.944, 9.912], [9.939, 0.21, 10.626], [8.837, 1.728, 7.322], [5.156, 6.067, 5.982], [8.263, 9.516, 8.878], [6.666, 4.734, 7.722], [5.213, 7.354, 9.18], [9.899, 4.806, 11.658], [4.788, 8.552, 5.435], [5.908, 4.416, 11.714], [4.788, 5.894, 9.859], [4.737, 2.256, 7.202], [7.356, 0.53, 11.014], [1.644, 3.34, 8.733], [6.424, 5.077, 6.128], [6.736, 0.524, 12.531], [7.804, 0.931, 13.709], [2.931, 1.391, 14.555], [0.505, 1.683, 13.136], [8.926, 6.031, 7.992], [8.643, 1.626, 8.93], [3.774, 10.405, 6.708], [4.514, 4.634, 10.877], [7.143, 5.468, 11.675], [4.245, 7.67, 7.939], [7.83, 5.786, 5.627], [5.227, 8.435, 10.383], [1.404, 4.589, 6.491], [10.254, 8.791, 12.399], [0.429, 9.536, 11.118], [8.938, 6.659, 6.482], [8.978, 0.225, 6.71], [1.866, 10.125, 11.613], [2.813, 1.052, 8.789], [10.426, 5.957, 10.671], [2.628, 2.469, 9.683], [1.919, 2.314, 11.137], [2.924, 6.601, 12.281], [6.664, 6.959, 12.066], [8.029, 9.513, 7.268], [6.299, 1.653, 19.194], [9.605, 1.265, 23.354], [4.357, 9.098, 22.253], [0.858, 7.659, 23.777], [6.106, 1.263, 23.354], [0.592, 2.793, 18.292], [9.605, 6.514, 23.353], [2.213, 9.149, 17.75], [2.607, 7.982, 21.96], [7.855, 9.101, 22.256], [2.606, 6.511, 23.35], [6.047, 6.836, 19.346], [0.852, 5.218, 23.719], [0.856, 3.848, 22.251], [7.834, 2.851, 18.664], [7.851, 5.221, 23.726], [2.611, 10.242, 19.464], [0.926, 9.027, 20.052], [7.857, 2.413, 23.78], [1.073, 6.176, 17.024], [6.106, 2.734, 21.965], [9.62, 8.723, 17.615], [7.857, 7.662, 23.78], [4.355, 7.659, 23.779], [7.854, 3.851, 22.254], [2.706, 4.841, 15.143], [7.973, 4.61, 16.168], [4.651, 2.904, 18.279], [8.027, 4.05, 20.176], [2.606, 2.731, 21.959], [4.354, 2.41, 23.778], [5.947, 10.22, 19.522], [7.851, 10.472, 23.728], [9.594, 0.012, 21.769], [10.434, 7.705, 15.175], [4.273, 5.145, 17.783], [0.858, 2.41, 23.778], [2.601, 0.007, 21.768], [1.056, 7.518, 18.475], [6.351, 4.406, 14.92], [4.326, 9.255, 20.136], [2.628, 2.975, 15.758], [5.582, 0.31, 15.612], [1.176, 1.12, 19.276], [6.562, 9.22, 17.842], [0.856, 9.098, 22.252], [9.604, 7.986, 21.965], [6.101, 0.011, 21.768], [0.852, 10.469, 23.721], [4.356, 3.849, 22.251], [2.602, 5.257, 21.767], [8.033, 8.789, 15.431], [9.522, 6.758, 19.165], [6.106, 6.511, 23.353], [6.1, 5.26, 21.767], [4.322, 5.858, 19.601], [2.602, 2.976, 17.801], [9.609, 4.839, 15.092], [4.356, 10.468, 23.724], [7.868, 2.491, 15.927], [6.107, 7.984, 21.965], [4.611, 2.728, 16.158], [9.593, 5.261, 21.768], [6.13, 2.15, 14.851], [7.633, 7.519, 18.494], [9.605, 2.735, 21.965], [2.606, 1.262, 23.351], [0.827, 5.746, 15.17], [4.355, 5.217, 23.723], [4.392, 3.872, 20.05], [5.602, 1.626, 12.946], [0.582, 3.989, 19.924], [9.729, 10.275, 19.485], [10.264, 10.253, 15.536], [6.464, 3.83, 17.684], [9.582, 5.071, 19.842], [2.213, 9.47, 14.292], [9.585, 1.615, 14.9], [6.372, 9.181, 15.96], [0.863, 8.423, 13.735], [4.956, 5.846, 15.915], [4.85, 8.104, 15.789], [3.508, 9.919, 16.007], [9.342, 1.557, 18.377], [2.614, 6.804, 19.351], [7.252, 6.401, 16.84], [3.445, 5.078, 12.041], [0.659, 2.688, 16.169], [7.771, 9.26, 20.028], [2.066, 0.498, 13.209], [8.527, 5.134, 12.471], [9.282, 4.14, 17.853]]}, "structure_after_r2SCAN": {"cell_angstrom": [10.5, 10.5, 29.0], "elements": "Si O O O O O O Si O Si O O Si O Si Si O O O O O O O Si O Si Si Si O Si O O Si O Si O O O Si Si O O O O O O Si Si O O O O O O Si Si O O O O O Si Si O O O O Si O Si O Si O Hf Hf O Hf Hf Hf O O Hf Hf O O Hf Hf O Hf O O O O O O O Hf O Hf Hf O O O Hf O O O O O O Hf O O Hf O O O Hf O O O Hf O O O Hf O Hf O O O O O O O Hf Hf O Hf Hf O O O O Y O O Ga O Y Ga Ga Y O Y O O O O O O Ga O O", "tags": "00010101010100010110011010101001110000010110100111100011001011001011111012222121222122121121212221111221221122111111122222211221112121211221211111111111111111111111", "positions_angstrom": [[4.192, 7.309, 6.342], [10.113, 2.678, 7.018], [5.676, 0.878, 5.22], [1.789, 6.519, 13.466], [7.445, 2.252, 6.725], [4.149, 7.484, 12.628], [2.158, 2.069, 6.496], [5.526, 8.005, 11.938], [2.629, 6.923, 6.114], [0.613, 2.552, 12.006], [1.363, 6.406, 8.442], [2.246, 6.936, 10.875], [7.486, 5.762, 8.676], [6.693, 7.176, 8.563], [5.198, 10.013, 6.039], [8.524, 0.3, 9.868], [8.448, 8.192, 6.475], [7.737, 5.229, 10.135], [9.821, 3.015, 11.087], [10.499, 6.681, 6.074], [5.989, 3.708, 5.352], [3.97, 3.294, 10.012], [0.293, 8.283, 9.943], [3.377, 1.341, 7.292], [4.069, -0.295, 18.338], [1.363, 6.176, 6.814], [9.344, 8.06, 15.852], [5.959, 2.256, 6.102], [6.126, 9.299, 12.64], [1.162, 3.162, 7.178], [6.44, 9.789, 7.06], [0.639, 4.13, 12.654], [0.937, 6.807, 9.936], [9.929, 0.107, 10.648], [8.837, 1.728, 7.322], [5.156, 6.067, 5.982], [8.263, 9.516, 8.878], [6.666, 4.734, 7.722], [5.213, 7.354, 9.18], [9.882, 4.578, 11.612], [4.788, 8.552, 5.435], [5.926, 4.279, 11.635], [4.812, 5.864, 9.834], [4.737, 2.256, 7.202], [7.344, 0.462, 10.966], [1.644, 3.34, 8.733], [6.424, 5.077, 6.128], [6.748, 0.307, 12.467], [7.813, 0.578, 13.67], [3.096, 1.073, 14.272], [0.529, 1.402, 13.131], [8.926, 6.031, 7.992], [8.643, 1.626, 8.93], [3.774, 10.405, 6.708], [4.533, 4.58, 10.827], [7.153, 5.334, 11.642], [4.245, 7.67, 7.939], [7.83, 5.786, 5.627], [5.201, 8.403, 10.387], [1.404, 4.589, 6.491], [10.243, 8.721, 12.503], [0.362, 9.376, 11.156], [8.938, 6.659, 6.482], [8.978, 0.225, 6.71], [1.86, 9.906, 11.501], [2.813, 1.052, 8.789], [10.44, 5.699, 10.614], [2.613, 2.444, 9.684], [1.906, 2.201, 11.115], [2.906, 6.488, 12.277], [6.632, 6.808, 12.023], [8.029, 9.513, 7.268], [6.27, 0.752, 18.98], [9.605, 0.22, 23.226], [4.357, 8.053, 22.125], [0.858, 6.614, 23.649], [6.106, 0.218, 23.226], [0.626, 1.778, 18.253], [9.605, 5.469, 23.224], [2.139, 8.201, 17.652], [2.607, 6.937, 21.832], [7.855, 8.056, 22.128], [2.606, 5.466, 23.222], [5.848, 5.825, 18.872], [0.853, 4.174, 23.591], [0.856, 2.803, 22.123], [7.784, 1.925, 18.366], [7.851, 4.176, 23.598], [2.575, 9.21, 19.396], [0.869, 8.041, 19.94], [7.857, 1.368, 23.652], [0.925, 5.434, 16.744], [6.106, 1.689, 21.836], [9.462, 7.83, 17.486], [7.857, 6.617, 23.652], [4.355, 6.614, 23.65], [7.855, 2.806, 22.126], [2.497, 4.08, 14.929], [8.227, 3.841, 16.088], [4.601, 2.014, 18.219], [8.06, 2.95, 20.024], [2.606, 1.686, 21.831], [4.354, 1.365, 23.65], [5.89, 9.324, 19.419], [7.851, 9.427, 23.6], [9.594, -1.033, 21.641], [10.207, 6.946, 14.95], [3.984, 4.153, 17.784], [0.858, 1.365, 23.65], [2.602, -1.038, 21.64], [0.932, 6.57, 18.318], [6.506, 3.672, 14.993], [4.328, 8.226, 20.006], [2.608, 2.312, 15.703], [5.535, -0.373, 15.603], [1.16, 0.113, 19.243], [6.607, 8.376, 17.785], [0.857, 8.053, 22.124], [9.605, 6.941, 21.837], [6.101, -1.034, 21.64], [0.853, 9.424, 23.593], [4.356, 2.804, 22.123], [2.603, 4.212, 21.639], [7.871, 8.069, 15.246], [9.471, 5.795, 19.101], [6.106, 5.466, 23.225], [6.1, 4.215, 21.638], [4.131, 4.9, 19.567], [2.602, 1.946, 17.777], [9.744, 3.851, 14.889], [4.356, 9.423, 23.596], [7.914, 1.716, 16.083], [6.107, 6.939, 21.837], [4.593, 2.093, 16.137], [9.594, 4.216, 21.639], [6.125, 1.579, 14.892], [7.639, 6.647, 18.489], [9.606, 1.69, 21.837], [2.606, 0.217, 23.223], [0.807, 5.09, 14.822], [4.356, 4.172, 23.595], [4.355, 2.915, 19.985], [5.621, 1.363, 12.952], [0.604, 3.008, 19.847], [9.701, 9.356, 19.396], [10.148, 9.392, 15.389], [6.396, 3.178, 17.67], [9.562, 4.05, 19.707], [2.149, 9.16, 14.323], [9.627, 0.903, 14.861], [6.294, 8.484, 15.931], [0.703, 8.142, 13.906], [5.335, 5.052, 16.42], [4.831, 7.324, 15.89], [3.506, 9.083, 16.067], [9.331, 0.621, 18.271], [2.418, 5.794, 19.241], [7.564, 5.639, 16.732], [3.475, 4.996, 11.991], [0.714, 1.707, 16.158], [7.744, 8.251, 19.943], [2.147, 0.12, 13.124], [8.535, 4.986, 12.435], [9.359, 3.268, 17.782]]}, "run_times": ["melt and quench of 2 cells with the learned potential PET-MAD, 64 runs (164 atoms): 1,965 to 5,488 s each on 4 vCPUs (AMD EPYC, Intel Xeon).", "r²SCAN relaxation, 127 runs (164 atoms): 103 to 983 s each on 16 vCPUs (AMD EPYC, Intel Xeon).", "HSE06 single point, 4 runs (164 atoms): 441 to 606 s each on 16 vCPUs (AMD EPYC)."]}